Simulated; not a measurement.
{"formula": "LaScMg2", "space_group": "P4/mmm", "property": "relaxed structure and formation energy", "method": {"name": "r²SCAN", "program": "dft", "known_error": "On alloys and other crystals with few anions or none in our tests, it missed measured formation enthalpies by 0.05 eV per atom and volumes by 1.5% on average. Its competing phases and elements may have used any of our builds. Put on one zero, their energies agreed within 0.13 meV per atom in nine of ten, but about one magnetic run in fifty ended in another state."}, "notes": ["A learned potential took the relaxation's first steps, and DFT finished it. No distortion of lower symmetry was looked for, except any that an order of spins or orbitals brings, so the crystal may be unstable against one.", "The hull is built from a list of measured and predicted phases of these elements, in the same method. Most of those were relaxed by a learned potential and then loosely by DFT, which in a few left the potential's cell as it was.", "In our tests the cohesive energies of 22 transition metals missed by 0.4 eV per atom on average, and a compound carries its elements' errors in proportion.", "The states at the Fermi level are averaged over about 0.1 eV.", "The formation energy is relative to double hcp La, hcp Sc (ferromagnetic in r²SCAN, unlike the real metal; the moments lower that metal by about 40 meV per Sc atom) and hcp Mg."], "caution": "Some of these results are doubtful; see the notes after them.", "values": {"formation_energy_eV_per_atom": -0.058, "energy_above_hull_meV_per_atom": 54, "cohesive_energy_eV_per_atom": 2.9, "band_gap_eV": 0.0, "states_at_fermi_level_per_eV_per_atom": 0.97, "unenhanced_sommerfeld_coefficient_mJ_per_K2_per_mol_of_atoms": 2.29, "density_g_per_cm3": 3.54, "volume_Å3_per_atom": 27.26, "magnetic_order": "ferrimagnetic", "kind_of_order_is_decided_in_this_method": true, "net_moment_μB_per_formula_unit": 0.01, "dimensions_of_bonding": 3, "is_polar": false, "nearest_neighbours_Å": {"Sc–Mg": 3.12, "La–Mg": 3.48}, "neighbours": {"La": "8 Mg at 3.48 Å and 4 La at 3.66 Å", "Sc": "8 Mg at 3.12 Å and 4 Sc at 3.66 Å", "Mg": "4 Sc at 3.12 Å, 4 La at 3.48 Å and 5 Mg (1 at 3.49 and 4 at 3.66 Å)"}, "lowest_mixture_of_other_formulas": [{"formula": "LaMg2", "space_group": "Fd-3m", "share_of_atoms": 0.75, "formation_energy_eV_per_atom": -0.15, "structure_is_from": "the Materials Project"}, {"formula": "Sc", "share_of_atoms": 0.25}], "energy_above_that_mixture_meV_per_atom": 54}, "structure": {"cell": {"a": 3.656, "c": 8.156}, "sites": [["La", "1a", 0, 0, 0], ["Sc", "1b", 0, 0, 0.5], ["Mg", "2h", 0.5, 0.5, 0.2857]], "relaxed_in": "r²SCAN", "before_relaxation": {"source": "a calculated one from the Alexandria database", "space_group": "P4/mmm", "cell": {"a": 3.678, "c": 7.985}, "sites": [["La", "1a", 0, 0, 0], ["Sc", "1b", 0, 0, 0.5], ["Mg", "2h", 0.5, 0.5, 0.2843]]}}, "notes_on_the_results": {"notes": ["Another structure of this formula, one built by analogy in space group Fm-3m, lies 8 meV per atom below the crystal. That structure has a formation energy of −0.066 eV per atom and 27.1 Å³ per atom, and is listed with 4 atoms in its primitive cell. On its own mesh of k-points, that structure's gap is zero in r²SCAN.", "DFT often gives a metal weak moments that the real one lacks, so this one's may not be real."]}, "run_times": {"relaxation_and_ground_state": ["The learned potential PET-MAD, first guess at the structure, which DFT may not use (4 atoms): 9 s on 4 vCPUs (Intel Xeon).", "r²SCAN single point, 13 runs: from 5 s (4 atoms, 384 k-points, light settings) to 40 s (8 atoms, 256 k-points, spin-polarised, light settings) on 4 vCPUs (AMD EPYC), summing to 3.0 min.", "r²SCAN relaxation (4 atoms, 384 k-points, spin-polarised, 4 steps): 18 s on 4 vCPUs (AMD EPYC).", "r²SCAN relaxation (4 atoms, 1,960 k-points, spin-polarised, 5 steps): 29 s on 16 vCPUs (AMD EPYC).", "r²SCAN single point with band energies (4 atoms, 1,960 k-points, bands at 205 k-points, spin-polarised): 10 s on 16 vCPUs (AMD EPYC).", "Together these used 24 vCPU-minutes."]}}